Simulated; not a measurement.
{"material": "Zn(0001) on Ca-ended CaZrO₃(010) (orthorhombic perovskite structure)", "family": "metal films on oxides and halides", "design": {"metal": "Zn(0001)", "substrate": "CaZrO3(010):Ca"}, "interface": "Zn(0001) on Ca-ended CaZrO₃(010) (orthorhombic perovskite structure)", "metal_structure": "hcp", "model": "A clean film on a clean face, at 0 K. It is strained to a common cell with at least six of its atoms to a layer, and never to a smaller one or a multiple of that, even where the two lattices match, so it usually meets the face at many different sites. The work of adhesion is the work to part them, or twice the metal's surface energy if that is less. The contact angle follows from it by the Young–Dupré equation.", "method": "r²SCAN+rVV10 with PAW at 450 eV, in the DFT code. The learned potential PET-MAD searched for the face's reconstruction and the film's placing, and DFT relaxed the lowest that it found, with the ceramic's lower half held and the film's outer layers rigid. There is no dipole correction. The metal's surface energy is for the film's own strain, by r²SCAN+rVV10, with its own PAW datasets and a smooth cutoff centred on 360 eV. The crystal was strained in the plane as the film is, and its planes' spacing was relaxed. A slab of eight such planes, with one cell in the plane and so no room to reconstruct, was relaxed along its normal, and counted from that crystal. Left free, its planes had moved sideways by under 0.5 Å. With no strain that method gives 0.58 J/m², against 0.58 at 450 eV in the DFT code. Each material's crystal, the ceramic's surface energy and an insulator's band edges were calculated once beforehand, and aren't among this design's timed runs. The crystals and edges are from the DFT code, and a surface energy whose method isn't given above is from the DFT code.", "check_against_measurements": {"summary": "The work of adhesion was compared with published wetting, mostly read at second hand (Harding 1970, Ogino 1973, Li 1992, Gladkikh 2015, and others). Nearly all is of liquid drops, whose works were divided by 0.78, the median ratio of the liquids' measured tensions to the calculated surface energies. On 46 pairs, changes were 0.73 J/m² off, against 0.84 for predicting none, but changes of substrate alone were no better than predicting none, and Fe, Co and Ni on silica came out about 1 J/m² too low. So the least change is supported only for a change of metal. A single contact angle, fitted to all pairs, does better, at 0.60. Pairs that reacted in the laboratory were left out, though some are allowed here, such as Ti on MgO. The angle was not scored, and the height and the barrier are unchecked. Three pairs that were found later, on Y₂O₃ and BaTiO₃, were missed by 0.4 to 0.6 J/m², and leave those figures nearly as they are. Only 16 of the listed crystals were compared, so the rest are unchecked, as are films of Sb, Bi and compounds.", "properties": {"work of adhesion": {"bar": "missed, with an error in a change of 0.73 J/m² where at most 0.45 was allowed, and 73% of signs right where 80% were needed", "least_change_taken_as_resolved": "0.8 J/m²"}}, "failed": {"a work of adhesion's change between two substrates": "an error in a change of 0.68 J/m², against a bar of 0.45 and 0.60 for predicting no change"}}, "warnings": ["This face's ending names its highest atoms, or an ionic crystal's highest cation, which needn't make up its whole outer plane."], "caution": "Some of these results are doubtful; see the notes after them.", "work_of_adhesion_J_per_m2": 0.81, "work_to_part_J_per_m2": 0.81, "work_to_part_before_sides_relax_J_per_m2": 1.31, "work_to_part_by_PET_MAD_J_per_m2": 0.63, "given_back_as_sides_relax_J_per_m2": {"film": 0.39, "ceramic": 0.1}, "contact_angle_degrees": 83, "metal_surface_energy_J_per_m2": 0.72, "ceramic_surface_energy_mean_of_both_faces_J_per_m2": 1.48, "first_layer_above_highest_ceramic_atom_angstrom": 2.54, "first_layer_to_nearest_ceramic_atom": {"Zn–Ca": {"least_angstrom": 3.09, "mean_angstrom": 3.24, "film_atoms": 15, "film_atoms_near_the_least": 13, "near_means_within_angstrom": 0.35}, "Zn–O": {"least_angstrom": 2.02, "mean_angstrom": 3.06, "film_atoms": 15, "film_atoms_near_the_least": 5, "near_means_within_angstrom": 0.35}, "Zn–Zr": {"least_angstrom": 3.95, "mean_angstrom": 4.8, "film_atoms": 15, "film_atoms_near_the_least": 5, "near_means_within_angstrom": 0.35}}, "in_the_top_angstrom_of_a_cell_of_the_bare_face": "2 O and 2 Ca", "area_angstrom2": 96.1, "film_principal_strains": [0.0659, 0.0128], "angle_as_laid_between_film_shortest_in_plane_bond_and_face_shortest_repeat_degrees": 16.5, "k_mesh": [3, 2, 1], "electron_barrier_with_HSE06_edges_eV": 1.9, "ceramic_HSE06_gap_on_its_mesh_eV": 5.66, "barrier_range_over_the_middle_atoms_eV": 0.23, "barrier_definition": "The bulk's HSE06 conduction edge, lined up on the electrostatic potential at the slab's middle atoms, less the slab's r²SCAN+rVV10 Fermi level. The range is the span of those atoms' line-ups. That span is between single sites of a thin, relaxed slab, and isn't the mean's error. In 173 test designs the innermost atoms alone moved the mean by at most about 0.25 eV.", "bulk_HSE06_and_r2SCAN_edges_seconds_on_16_CPUs": 69, "crystals": ["CaZrO₃ is indexed in Pnma, with a = 5.755 Å, b = 7.991 Å, c = 5.565 Å, as DFT relaxed it. It started from the Crystallography Open Database's entry 1532747, which PET-MAD relaxed first."], "structure_relaxed_by_PET_MAD": {"cell_angstrom": [[-5.565, 5.755, 0.0], [-11.13, -5.755, 0.0], [0.0, 0.0, 35.085]], "elements": ["Ca", "Ca", "Ca", "Ca", "Ca", "Ca", "O", "O", "O", "O", "O", "O", "O", "O", "O", "O", "O", "O", "Zr", "Zr", "Zr", "Zr", "Zr", "Zr", "O", "O", "O", "O", "O", "O", "Ca", "Ca", "Ca", "Ca", "Ca", "Ca", "O", "O", "O", "O", "O", "O", "O", "O", "O", "O", "O", "O", "Zr", "Zr", "Zr", "Zr", "Zr", "Zr", "O", "O", "O", "O", "O", "O", "Ca", "Ca", "Ca", "Ca", "Ca", "Ca", "O", "O", "O", "O", "O", "O", "O", "O", "O", "O", "O", "O", "Zr", "Zr", "Zr", "Zr", "Zr", "Zr", "O", "O", "O", "O", "O", "O", "Ca", "Ca", "Ca", "Ca", "Ca", "Ca", "O", "O", "O", "O", "O", "O", "O", "O", "O", "O", "O", "O", "Zr", "Zr", "Zr", "Zr", "Zr", "Zr", "O", "O", "O", "O", "O", "O", "Zn", "Zn", "Zn", "Zn", "Zn", "Zn", "Zn", "Zn", "Zn", "Zn", "Zn", "Zn", "Zn", "Zn", "Zn", "Zn", "Zn", "Zn", "Zn", "Zn", "Zn", "Zn", "Zn", "Zn", "Zn", "Zn", "Zn", "Zn", "Zn", "Zn", "Zn", "Zn", "Zn", "Zn", "Zn", "Zn", "Zn", "Zn", "Zn", "Zn", "Zn", "Zn", "Zn", "Zn", "Zn", "Zn", "Zn", "Zn", "Zn", "Zn", "Zn", "Zn", "Zn", "Zn", "Zn", "Zn", "Zn", "Zn", "Zn", "Zn"], "positions_angstrom": [[-8.286, -0.277, 19.856], [-2.78, -0.393, 19.779], [-13.935, -0.312, 19.703], [-11.116, -3.252, 19.763], [-11.192, 2.638, 19.804], [-5.604, 2.552, 19.784], [-7.88, -2.606, 19.896], [-7.729, 3.158, 19.782], [-13.285, -2.56, 19.895], [-11.785, 0.387, 19.888], [-6.036, 0.215, 19.903], [-0.576, 0.171, 19.867], [-9.478, -4.577, 18.352], [-9.432, 1.138, 18.392], [-3.853, 1.154, 18.381], [-10.088, -1.715, 18.363], [-4.475, -1.732, 18.343], [-4.464, 4.032, 18.377], [-8.376, -2.854, 17.898], [-8.336, 2.856, 17.916], [-2.774, 2.866, 17.923], [-11.148, 0.026, 17.956], [-5.545, -0.003, 17.886], [-16.71, -0.033, 17.863], [-7.298, -1.084, 17.51], [-7.279, 4.643, 17.388], [-12.868, -1.087, 17.48], [-12.218, 1.8, 17.461], [-6.607, 1.752, 17.451], [-12.181, -3.982, 17.496], [-13.833, 0.308, 15.868], [-8.305, 0.285, 15.878], [-2.729, 0.29, 15.826], [-5.61, -2.605, 15.864], [-5.621, 3.158, 15.845], [-11.208, -2.555, 15.89], [-8.96, -3.103, 15.882], [-8.943, 2.6, 15.858], [-3.357, 2.632, 15.9], [-10.567, -0.218, 15.9], [-4.971, -0.26, 15.881], [-16.081, -0.261, 15.875], [-12.237, 1.719, 14.341], [-6.654, 1.716, 14.328], [-12.222, -4.04, 14.354], [-7.256, -1.158, 14.348], [-7.245, 4.593, 14.322], [-12.816, -1.161, 14.344], [-11.131, -0.0, 13.881], [-5.573, -0.012, 13.871], [-11.129, -5.76, 13.871], [-8.351, -2.879, 13.875], [-8.347, 2.865, 13.876], [-2.775, 2.874, 13.878], [-10.043, -1.736, 13.437], [-4.477, -1.744, 13.433], [-4.473, 4.006, 13.44], [-9.437, -4.618, 13.431], [-9.441, 1.132, 13.425], [-3.863, 1.126, 13.458], [-8.423, -0.3, 11.866], [-2.859, -0.3, 11.866], [-13.988, -0.3, 11.866], [-11.053, -3.178, 11.866], [-11.053, 2.578, 11.866], [-5.488, 2.578, 11.866], [-7.742, -2.635, 11.866], [-7.742, 3.12, 11.866], [-13.307, -2.635, 11.866], [-11.734, 0.242, 11.866], [-6.17, 0.242, 11.866], [-0.605, 0.242, 11.866], [-9.476, -4.574, 10.366], [-9.476, 1.182, 10.366], [-3.911, 1.182, 10.366], [-10.001, -1.696, 10.365], [-4.437, -1.696, 10.365], [-4.437, 4.059, 10.365], [-8.345, -2.892, 9.888], [-8.345, 2.863, 9.888], [-2.78, 2.863, 9.888], [-11.132, -0.015, 9.888], [-5.567, -0.015, 9.888], [-5.567, 5.741, 9.888], [-7.23, -1.172, 9.385], [-7.23, 4.584, 9.385], [-12.795, -1.172, 9.385], [-12.247, 1.706, 9.384], [-6.682, 1.706, 9.384], [-12.247, -4.049, 9.384], [-13.755, 0.254, 7.749], [-8.19, 0.254, 7.749], [-2.625, 0.254, 7.749], [-5.721, -2.624, 7.749], [-5.721, 3.131, 7.749], [-11.286, -2.624, 7.749], [-8.982, -3.099, 7.872], [-8.982, 2.656, 7.872], [-3.417, 2.656, 7.872], [-10.495, -0.221, 7.872], [-4.93, -0.221, 7.872], [-16.06, -0.221, 7.872], [-12.33, 1.574, 6.319], [-6.766, 1.574, 6.319], [-12.33, -4.181, 6.319], [-7.146, -1.303, 6.319], [-7.146, 4.452, 6.319], [-12.711, -1.303, 6.319], [-11.0, 0.012, 5.963], [-5.436, 0.012, 5.963], [-16.565, 0.012, 5.963], [-8.476, -2.866, 5.963], [-8.476, 2.89, 5.963], [-2.911, 2.89, 5.963], [-10.056, -1.756, 5.5], [-4.491, -1.756, 5.5], [-4.492, 3.999, 5.5], [-9.42, -4.634, 5.5], [-9.42, 1.121, 5.5], [-3.855, 1.121, 5.5], [-17.582, 6.24, 21.994], [-13.896, 2.702, 21.846], [-14.537, 0.067, 22.736], [-15.86, 4.406, 22.709], [-16.638, 1.97, 22.847], [-16.868, -0.298, 21.739], [-18.889, 3.218, 21.914], [-19.489, 0.836, 22.764], [-20.255, -1.652, 22.702], [-21.429, 3.161, 22.737], [-22.174, -0.008, 21.846], [-22.686, -2.554, 22.866], [-23.787, 2.011, 22.701], [-24.496, -0.57, 22.936], [-26.328, 1.369, 22.732], [-12.636, 2.086, 24.968], [-14.448, 4.007, 25.007], [-15.174, 1.413, 24.959], [-16.349, 5.97, 24.869], [-17.07, 3.366, 24.974], [-17.794, 0.685, 24.932], [-18.882, 5.235, 24.95], [-19.641, 2.644, 24.72], [-20.362, -0.115, 25.038], [-21.473, 4.558, 24.987], [-22.21, 1.82, 24.94], [-22.901, -0.854, 24.959], [-18.414, -1.911, 24.586], [-24.826, 1.022, 25.041], [-21.128, -2.852, 24.99], [-17.77, 6.409, 27.215], [-14.06, 2.572, 27.215], [-14.802, -0.114, 27.215], [-15.915, 4.49, 27.215], [-16.657, 1.804, 27.215], [-17.398, -0.882, 27.215], [-18.512, 3.723, 27.215], [-19.253, 1.037, 27.215], [-19.995, -1.649, 27.215], [-21.108, 2.955, 27.215], [-21.85, 0.27, 27.215], [-22.592, -2.416, 27.215], [-23.705, 2.188, 27.215], [-24.447, -0.498, 27.215], [-26.302, 1.421, 27.215], [-12.576, 2.188, 29.585], [-14.431, 4.106, 29.585], [-15.173, 1.421, 29.585], [-16.286, 6.025, 29.585], [-17.028, 3.339, 29.585], [-17.77, 0.653, 29.585], [-18.882, 5.258, 29.585], [-19.624, 2.572, 29.585], [-20.366, -0.114, 29.585], [-21.479, 4.49, 29.585], [-22.221, 1.804, 29.585], [-22.963, -0.882, 29.585], [-18.512, -2.033, 29.585], [-24.818, 1.037, 29.585], [-21.108, -2.8, 29.585]]}, "structure_relaxed_by_DFT": {"cell_angstrom": [[-5.565, 5.755, 0.0], [-11.13, -5.755, 0.0], [0.0, 0.0, 35.085]], "elements": ["Ca", "Ca", "Ca", "Ca", "Ca", "Ca", "O", "O", "O", "O", "O", "O", "O", "O", "O", "O", "O", "O", "Zr", "Zr", "Zr", "Zr", "Zr", "Zr", "O", "O", "O", "O", "O", "O", "Ca", "Ca", "Ca", "Ca", "Ca", "Ca", "O", "O", "O", "O", "O", "O", "O", "O", "O", "O", "O", "O", "Zr", "Zr", "Zr", "Zr", "Zr", "Zr", "O", "O", "O", "O", "O", "O", "Ca", "Ca", "Ca", "Ca", "Ca", "Ca", "O", "O", "O", "O", "O", "O", "O", "O", "O", "O", "O", "O", "Zr", "Zr", "Zr", "Zr", "Zr", "Zr", "O", "O", "O", "O", "O", "O", "Ca", "Ca", "Ca", "Ca", "Ca", "Ca", "O", "O", "O", "O", "O", "O", "O", "O", "O", "O", "O", "O", "Zr", "Zr", "Zr", "Zr", "Zr", "Zr", "O", "O", "O", "O", "O", "O", "Zn", "Zn", "Zn", "Zn", "Zn", "Zn", "Zn", "Zn", "Zn", "Zn", "Zn", "Zn", "Zn", "Zn", "Zn", "Zn", "Zn", "Zn", "Zn", "Zn", "Zn", "Zn", "Zn", "Zn", "Zn", "Zn", "Zn", "Zn", "Zn", "Zn", "Zn", "Zn", "Zn", "Zn", "Zn", "Zn", "Zn", "Zn", "Zn", "Zn", "Zn", "Zn", "Zn", "Zn", "Zn", "Zn", "Zn", "Zn", "Zn", "Zn", "Zn", "Zn", "Zn", "Zn", "Zn", "Zn", "Zn", "Zn", "Zn", "Zn"], "positions_angstrom": [[-8.257, -0.295, 19.794], [-2.767, -0.396, 19.729], [-13.944, -0.315, 19.665], [-11.114, -3.291, 19.73], [-11.19, 2.617, 19.741], [-5.617, 2.558, 19.73], [-7.866, -2.612, 19.867], [-7.736, 3.165, 19.753], [-13.249, -2.534, 19.869], [-11.81, 0.395, 19.854], [-6.008, 0.233, 19.888], [-0.56, 0.129, 19.848], [-9.472, -4.583, 18.328], [-9.431, 1.134, 18.376], [-3.829, 1.145, 18.346], [-10.096, -1.723, 18.356], [-4.482, -1.739, 18.308], [-4.458, 4.023, 18.352], [-8.376, -2.858, 17.88], [-8.341, 2.852, 17.894], [-2.762, 2.869, 17.914], [-11.148, 0.015, 17.942], [-5.534, 0.0, 17.874], [-16.708, -0.042, 17.848], [-7.302, -1.069, 17.517], [-7.281, 4.646, 17.37], [-12.867, -1.08, 17.446], [-12.212, 1.811, 17.444], [-6.603, 1.761, 17.442], [-12.172, -3.984, 17.486], [-13.826, 0.318, 15.85], [-8.295, 0.291, 15.87], [-2.719, 0.306, 15.826], [-5.615, -2.592, 15.852], [-5.62, 3.162, 15.836], [-11.218, -2.544, 15.877], [-8.964, -3.089, 15.87], [-8.947, 2.604, 15.846], [-3.348, 2.644, 15.888], [-10.561, -0.211, 15.89], [-4.965, -0.246, 15.869], [-16.074, -0.261, 15.861], [-12.236, 1.728, 14.335], [-6.651, 1.726, 14.322], [-12.217, -4.029, 14.346], [-7.253, -1.151, 14.347], [-7.248, 4.604, 14.318], [-12.815, -1.15, 14.332], [-11.126, 0.006, 13.877], [-5.568, -0.006, 13.867], [-11.127, -5.756, 13.869], [-8.353, -2.873, 13.87], [-8.347, 2.872, 13.873], [-2.776, 2.881, 13.876], [-10.041, -1.731, 13.423], [-4.478, -1.741, 13.422], [-4.473, 4.01, 13.426], [-9.435, -4.613, 13.42], [-9.439, 1.137, 13.41], [-3.864, 1.133, 13.442], [-8.423, -0.3, 11.866], [-2.859, -0.3, 11.866], [-13.988, -0.3, 11.866], [-11.053, -3.178, 11.866], [-11.053, 2.578, 11.866], [-5.488, 2.578, 11.866], [-7.742, -2.635, 11.866], [-7.742, 3.12, 11.866], [-13.307, -2.635, 11.866], [-11.734, 0.242, 11.866], [-6.17, 0.242, 11.866], [-0.605, 0.242, 11.866], [-9.476, -4.574, 10.366], [-9.476, 1.182, 10.366], [-3.911, 1.182, 10.366], [-10.001, -1.696, 10.365], [-4.437, -1.696, 10.365], [-4.437, 4.059, 10.365], [-8.345, -2.892, 9.888], [-8.345, 2.863, 9.888], [-2.78, 2.863, 9.888], [-11.132, -0.015, 9.888], [-5.567, -0.015, 9.888], [-5.567, 5.741, 9.888], [-7.23, -1.172, 9.385], [-7.23, 4.584, 9.385], [-12.795, -1.172, 9.385], [-12.247, 1.706, 9.384], [-6.682, 1.706, 9.384], [-12.247, -4.049, 9.384], [-13.755, 0.254, 7.749], [-8.19, 0.254, 7.749], [-2.625, 0.254, 7.749], [-5.721, -2.624, 7.749], [-5.721, 3.131, 7.749], [-11.286, -2.624, 7.749], [-8.982, -3.099, 7.872], [-8.982, 2.656, 7.872], [-3.417, 2.656, 7.872], [-10.495, -0.221, 7.872], [-4.93, -0.221, 7.872], [-16.06, -0.221, 7.872], [-12.33, 1.574, 6.319], [-6.766, 1.574, 6.319], [-12.33, -4.181, 6.319], [-7.146, -1.303, 6.319], [-7.146, 4.452, 6.319], [-12.711, -1.303, 6.319], [-11.0, 0.012, 5.963], [-5.436, 0.012, 5.963], [-16.565, 0.012, 5.963], [-8.476, -2.866, 5.963], [-8.476, 2.89, 5.963], [-2.911, 2.89, 5.963], [-10.056, -1.756, 5.5], [-4.491, -1.756, 5.5], [-4.492, 3.999, 5.5], [-9.42, -4.634, 5.5], [-9.42, 1.121, 5.5], [-3.855, 1.121, 5.5], [-17.59, 6.253, 21.96], [-13.837, 2.73, 21.824], [-14.563, 0.112, 22.666], [-15.869, 4.401, 22.631], [-16.607, 1.935, 22.789], [-16.952, -0.373, 21.778], [-18.797, 3.361, 21.917], [-19.4, 0.929, 22.688], [-20.098, -1.641, 22.686], [-21.31, 3.018, 22.662], [-22.136, 0.054, 21.859], [-22.615, -2.459, 22.784], [-23.811, 2.154, 22.664], [-24.492, -0.539, 22.853], [-26.326, 1.396, 22.653], [-12.653, 2.118, 24.844], [-14.452, 4.034, 24.921], [-15.175, 1.422, 24.913], [-16.334, 6.002, 24.817], [-17.066, 3.368, 24.885], [-17.786, 0.636, 24.843], [-18.866, 5.243, 24.836], [-19.635, 2.621, 24.749], [-20.386, -0.101, 24.916], [-21.488, 4.529, 24.862], [-22.219, 1.784, 24.854], [-22.928, -0.858, 24.912], [-18.493, -2.002, 24.813], [-24.851, 1.02, 24.949], [-21.142, -2.841, 24.93], [-17.783, 6.402, 27.149], [-14.073, 2.565, 27.149], [-14.815, -0.121, 27.149], [-15.928, 4.484, 27.149], [-16.67, 1.798, 27.149], [-17.412, -0.888, 27.149], [-18.525, 3.716, 27.149], [-19.267, 1.03, 27.149], [-20.009, -1.656, 27.149], [-21.122, 2.949, 27.149], [-21.864, 0.263, 27.149], [-22.606, -2.423, 27.149], [-23.719, 2.181, 27.149], [-24.461, -0.504, 27.149], [-26.316, 1.414, 27.149], [-12.589, 2.181, 29.519], [-14.444, 4.1, 29.519], [-15.186, 1.414, 29.519], [-16.299, 6.018, 29.519], [-17.041, 3.332, 29.519], [-17.783, 0.647, 29.519], [-18.896, 5.251, 29.519], [-19.638, 2.565, 29.519], [-20.38, -0.121, 29.519], [-21.493, 4.484, 29.519], [-22.235, 1.798, 29.519], [-22.977, -0.888, 29.519], [-18.525, -2.039, 29.519], [-24.832, 1.03, 29.519], [-21.122, -2.807, 29.519]]}, "notes_on_the_results": {"warnings": ["To fit the cell, the film's area is enlarged by over 5%. The metal's surface energy is that strained film's. The comparison with measurements used unstrained ones, so it doesn't test this one.", "The work to part, the contact angle and any cap on the work of adhesion are the strained film's too. A thick film or a drop would shed the strain, and its values would need a less strained cell."]}, "run_times": ["search of a film's placings with PET-MAD (180 atoms): 167 s on 16 vCPUs (Intel Xeon).", "r²SCAN+rVV10 relaxation of a slab, 5 runs (60 to 180 atoms): 27 to 997 s each on 16 vCPUs (AMD EPYC, Intel Xeon).", "r²SCAN+rVV10 levels of a slab (180 atoms): 183 s on 16 vCPUs (Intel Xeon).", "r²SCAN+rVV10 relaxation of a metal's crystal and slab, 4 runs (2 atoms): 11 to 58 s each on 16 vCPUs (AMD EPYC, Intel Xeon)."]}